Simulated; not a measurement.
{"formula": "Ti2TaS6", "space_group": "P-31m", "property": "one free layer's structure and bands, and the energy to peel it off the crystal", "method": {"name": "r²SCAN+rVV10", "program": "dft", "known_error": "In our tests its exfoliation energies lay within the wide scatter of measurements for three crystals and 35% under the one measurement for a fourth, and of gapless layers only graphene has been compared, whose work function it put 0.3 eV too low."}, "notes": ["The layer's values leave out spin–orbit coupling.", "The shortest contact between the crystal's layers is S–S.", "The layer was relaxed with about 14 Å of vacuum between its images, keeping its symmetry, and wasn't tested for distortions or unstable vibrations. Its cell is converged to about 0.3% by its stress, with any steps made between relaxations in fixed cells.", "The space group and the ground state are the bulk crystal's, as are the sizes of the errors in the later notes, though their warnings about the method hold for the layer too."], "structure": {"free_layer": {"layer_group_in_its_standard_setting": "p-31m", "cell": {"a": 5.878, "b": 5.878, "gamma": 120.0}, "columns": ["element", "x", "y", "height_Å"], "atoms": [["Ti", 0.3333, 0.6667, 0.0], ["Ti", 0.6667, 0.3333, 0.0], ["Ta", 0.0, 0.0, 0.0], ["S", 0.0, 0.3353, -1.449], ["S", 0.3353, 0.0, -1.449], ["S", 0.6647, 0.6647, -1.449], ["S", 0.0, 0.6647, 1.449], ["S", 0.3353, 0.3353, 1.449], ["S", 0.6647, 0.0, 1.449]], "relaxed_in": "r²SCAN+rVV10"}, "bulk_crystal": {"cell": {"a": 5.878, "c": 5.819}, "sites": [["Ti", "2c", "1/3", "2/3", 0], ["Ta", "1a", 0, 0, 0], ["S", "6k", 0.335, 0, 0.2489]], "relaxed_in": "r²SCAN+rVV10", "starting_structure": "a guess, made by putting other elements into another crystal's structure, and relaxing or resizing it with learned potentials"}}, "values": {"exfoliation_energy_meV_per_Å2": 22.2, "exfoliation_energy_meV_per_atom": 74, "layer_band_gap_eV": 0.0, "layer_states_at_fermi_level_per_eV_per_atom": 0.42, "layer_work_function_eV": 5.53, "layer_magnetic_order": "none", "layer_thickness_between_outermost_nuclei_Å": 2.9, "layer_strain_when_freed_percent": 0.0, "layer_spacing_in_the_crystal_Å": 5.82, "shortest_contact_between_layers_Å": 3.51}, "ground_state": {"method": "r²SCAN+rVV10", "program": "dft", "energy_above_hull_meV_per_atom": 0, "magnetic_order": "none"}, "run_times": {"this_property": ["r²SCAN+rVV10 single point, 8 runs (9 atoms): from 9 s to 27 s (both of those: 1,200 k-points) on 16 vCPUs (AMD EPYC), summing to 1.9 min.", "r²SCAN+rVV10 single point, 2 runs (9 atoms, 100 k-points, cell with vacuum): 8 to 19 s each on 4 vCPUs (AMD EPYC).", "r²SCAN+rVV10 relaxation in a fixed cell, 2 runs (9 atoms, 100 k-points, cell with vacuum): 8 s (3 steps) and 8 s (4 steps) on 16 vCPUs (AMD EPYC).", "r²SCAN+rVV10 single point with band energies (9 atoms, 100 k-points, bands at 68 k-points, cell with vacuum): 12 s on 16 vCPUs (AMD EPYC).", "Together these used 39 vCPU-minutes."]}}